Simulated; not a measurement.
{"formula": "Cr3RuRh2", "space_group": "P4/mmm", "property": "Mössbauer parameters", "of": {"nucleus": "99Ru"}, "method": {"name": "r²SCAN", "program": "dft", "known_error": "In our tests its isomer shifts missed 11 measured ones by 0.06 mm/s on average, of a range of 1.9."}, "notes": ["The parameters are for atoms at rest. Velocities are for the γ ray of 89.4 keV. The coupling is eQVzz, for the excited level's tabulated quadrupole moment Q of +231 mb (Stone, IAEA, INDC(NDS)-0833, 2021).", "The hyperfine field rests on the calculated magnetic order, leaves out its orbital and dipolar parts, which can be as large, and isn't given as a value. In our tests on two oxides, with parallel spins, it was 0.9 and 2.9 times the measured one.", "The isomer shift is against Ru metal, from the density at the nucleus by a straight line that is fitted to the measured shifts of 11 sites. Four of those are complex ions, which we calculated in salts of our own choice. We haven't compared this nucleus's calculated couplings with measured ones.", "The gradients are those of the magnetic state, whose order, uneven filling of the orbitals or slight distortion can give a site a gradient or an asymmetry that the structure's symmetry forbids.", "The remaining notes are on the crystal's structure and ground state.", "r²SCAN puts the magnetic metals Cr, Fe and Co too low in energy beside many of their compounds, so one that has been made can seem unstable, most of all where that element is among its competing phases.", "r²SCAN can give a metal moments that are too large, or that the real one lacks, and can choose the wrong order.", "r²SCAN's large moments on Cr made several metals' volumes over 5% too large in our tests."], "values": {"sites": {"Ru": {"isomer_shift_mm_per_s": 0.08, "quadrupole_coupling_mm_per_s": 0.16, "Vzz_1e21_V_per_m2": 2.11, "asymmetry": 0, "Vzz_axis": "along c", "contact_hyperfine_field_T": null}}}, "structure": {"cell": {"a": 2.714, "c": 11.007}, "sites": [["Cr", "1a", 0, 0, 0], ["Cr", "2g", 0, 0, 0.3341], ["Ru", "1d", 0.5, 0.5, 0.5], ["Rh", "2h", 0.5, 0.5, 0.1677]], "relaxed_in": "r²SCAN", "starting_structure": "a calculated one from the Alexandria database"}, "ground_state": {"method": "r²SCAN", "program": "dft", "energy_above_hull_meV_per_atom": 66, "magnetic_order": "antiferromagnetic"}, "notes_on_the_results": {"notes": ["At Ru the calculation gives a contact hyperfine field of zero.", "By Löwdin's projections, Ru's d orbitals hold 7.37 electrons, and dxy + dx²−y² − (dxz + dyz)/2 − dz² is −0.07, with z along the axis of Vzz. These counts move charge from anions to cations, so they compare only between sites with like neighbours, and to about 0.03 electron. A positive imbalance makes Vzz more positive, but uneven p orbitals, which aren't counted, often outweigh it."]}, "run_times": {"this_property": ["r²SCAN single point with electric field gradients, 2 runs (12 atoms, spin-polarised): 13 s (588 k-points) and 56 s (1,152 k-points) on 16 vCPUs.", "r²SCAN single point (12 atoms, 588 k-points, spin-polarised): 32 s on 16 vCPUs (Intel Xeon).", "Together these used 27 vCPU-minutes."]}}